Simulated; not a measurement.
{"formula": "LiNd2IrO6", "space_group": "P2_1/c", "property": "Bader charges", "method": {"name": "r²SCAN, with Bader's analysis of the density", "program": "our DFT code", "known_error": "In our tests on ten compounds of lanthanides with 4f in the core, our DFT code's charge on the lanthanide was 0.03 to 0.08 e higher than VASP's, and no other element's differed by more."}, "notes": ["A Bader charge is not an oxidation state: in a salt it's usually smaller, and in an alloy it also counts how the atoms share the space.", "Our own script averages the atoms' charges, and gives any maximum of the density on a bond between two like atoms of a non-metal or metalloid to those atoms.", "The values leave out spin–orbit coupling.", "The remaining notes are on the crystal's structure and ground state.", "Nd is calculated as trivalent, with its 4f electrons held in the core, so their moment and levels are left out. Its PAW file is pslibrary's, regenerated with an added f projector that was set by agreement with VASP.", "The ground state's values with spin–orbit coupling are our DFT code's without it, plus the changes that VASP finds in r²SCAN, since our DFT code can't add it with our PAW files that hold 4f electrons in the core.", "The magnetic orders were compared without spin–orbit coupling, which is strong on Ir, and can change which is lowest.", "r²SCAN can choose the wrong magnetic order, or give one to a crystal that really has none."], "caution": "The crystal's structure or ground state is in some doubt; see the notes after the results.", "structure": {"cell": {"a": 5.4, "b": 5.726, "c": 9.342, "beta": 123.53}, "sites": [["Li", "2a", 0, 0, 0], ["Nd", "4e", 0.2296, 0.0693, 0.7457], ["Ir", "2d", 0.5, 0, 0.5], ["O", "4e", 0.1523, 0.1906, 0.4515], ["O", "4e", 0.2747, 0.7162, 0.4527], ["O", "4e", 0.3421, 0.0261, 0.2514]], "relaxed_in": "r²SCAN", "starting_structure": "a measured one from the Crystallography Open Database"}, "values": {"mean_charges_e": {"Li": 0.9, "Nd": 2.22, "Ir": 1.95, "O": -1.22}, "mean_basin_volumes_Å3": {"Li": 2.9, "Nd": 15.8, "Ir": 11.0, "O": 12.5}}, "ground_state": {"method": "r²SCAN", "program": "our DFT code", "energy_above_hull_meV_per_atom": 0, "magnetic_order_without_4f_moments": "antiferromagnetic"}, "notes_on_the_results": {"notes": ["The remaining notes are on the crystal's structure and ground state.", "The ground state's band edges weren't searched for again with spin–orbit coupling, so its gap with that may be too wide.", "Without a U, the gap in r²SCAN of a compound with moments on an open d shell can be several times too narrow.", "By the formula's charges, its Ir has four 5d electrons, and in an octahedron spin–orbit coupling usually leaves such an ion with no moment (J = 0). So the real crystal may well have no moments on Ir, and no order of them. In our tests K₂OsBr₆ and Ba₂YIrO₆ kept their moments even with the coupling, though both are really non-magnetic (Warzanowski et al., doi:10.1103/PhysRevB.108.125120, 2023; and Hammerath et al., arXiv:1707.06027, 2017)."]}, "run_times": {"this_property": ["Our DFT code, r²SCAN single point with Bader charges (40 atoms, 96 k-points, spin-polarised): 68 s on 16 vCPUs (AMD EPYC)."]}}